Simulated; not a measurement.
{"step": "Ti(HCl)(NH)Cl2* → Ti(NH)Cl2* + HCl*", "face": "TiN(100)", "about": "Part of a network of reactions for the thermal atomic layer deposition of TiN on itself. The slab was cut from the crystal at rev-vdW-DF2's lattice (a = 4.230 Å), and is 6.4 Å thick, with its lowest 50% of atoms held and N and Ti outermost. In rev-vdW-DF2 it had the lowest surface energy of 6 endings with the film's own formula, of 6 low-index faces that aren't polar, each in its smallest cell. In rev-vdW-DF2's tests of this slab with Cl, CO and an adatom, a finer k-mesh than the energies' moved an energy of adsorption by up to 0.03 eV (1.4%), a wider cell (where the site was the same) by 0.010 eV (0.5%), and more held layers by 0.12 eV (6.2%), where the percentages are of those energies' mean size. Its low work function can bring the program's warning of density in the vacuum, but 7.5 Å more vacuum moved the energies of NH₃, NH₂ and Br by under 0.001 eV (0.1% of their binding). Vibrations are taken on a rigid slab, so by the reduced mass the stretch of a bond to one of its N, other than H's, can be a quarter or more too low.", "method": "Plane-wave PAW DFT in our DFT code. rev-vdW-DF2 made the structures and vibrations, from starts that learned potentials proposed, and r²SCAN+rVV10, optB88-vdW and RPBE are single points on those structures. optB88-vdW is close kin to rev-vdW-DF2, so their agreement shows little, and RPBE has no dispersion, so it binds large fragments too weakly. A star marks what is adsorbed. Each fragment is alone in its cell on a clean face, where a film that grows is crowded and rough. Energies are electronic, with no zero-point energy unless they say so. The slab is Ti48N48, with its lowest 48 atoms held, in a cell of 1.07 nm² by 25 Å, with a dipole correction. Its k-mesh is 2×2 shifted for structures and 3×3 for energies, which are extrapolated from a Gaussian smearing of 0.2 eV. Each energy had a search for lower electronic states. rev-vdW-DF2's also tested for a magnet, and the other methods have spin only where it found one. Wavenumbers are with the slab held still, so by the reduced mass the stretch of a bond to one of its atoms is too low, by up to about half where that atom is much the lighter. Reactants and products are each at their lowest found, and apart, from runs that aren't among those timed here. Atoms count as bonded within 1.22 times the sum of their covalent radii plus 0.1 Å, and hollows of different stacking aren't told apart.", "search": "The learned potential PET-MAD began 18 scans and 40 guesses with the bonds half made, and refined the lowest, which it also tried at 24 other places. Another learned potential climbed from 32 copies of the lowest tops. DFT tried 1 of the lowest paths, and a lower one may exist. Moves between sites and conformers are taken to be faster than the step. One calculator jumped between all these structures, which is the likely cause of any warning on its trajectory's energy.", "known_errors": ["Against 15 barriers of small molecules on Ru, Rh, Ir and NiAl, derived from measurements (three are those of functionals that match molecular beams, one of them RPBE), the mean absolute error was 0.41 eV (46% of the mean size) in rev-vdW-DF2, 0.50 (55%) in r²SCAN+rVV10, 0.35 (39%) in optB88-vdW and 0.16 (18%) in RPBE. On average rev-vdW-DF2 put the 7 from the gas 0.56 eV (77%) too low, the 5 splittings on the surface 0.29 eV (31%) too low and the 3 recombinations 0.28 eV (22%) too high. In rev-vdW-DF2, 29 differences between them of over 0.2 eV (0.87 on average) were 58% off, and 86% had the right sign. So rev-vdW-DF2 missed our pass mark (0.2 eV and 25%, with differences under 50% off and 85% right in sign). RPBE met it. Trends between faces are barely tested. No measured case had a halogen, a precursor or a large ligand, or was on Mo or a silicide.", "In all 26 whole reactions that were checked against tabulated enthalpies (of metal halides, carbonyls and RuO₄), all four methods put the way from the gaseous precursor to the film too far uphill, by a mean 1.6 to 1.9 eV a molecule (47% to 57% of the mean size). Their spread doesn't show this error, and how it's shared among the steps is unknown.", "A random 162 steps were searched again on PET-MAD alone, about three times as hard and from another seed. In rev-vdW-DF2 its top was over 0.1 eV lower (about 14% of a typical barrier) in 24, and that much higher in 11. Only 10 of the lower ones were converged saddles that lead to the products, and those were at most 0.5 eV lower.", "As a test of the program alone, VASP made r²SCAN+rVV10 single points on the same structures for 1099 steps of smaller fragments without spin. Its barriers differed from our DFT code's by a mean 0.004 eV (0.6% of their mean size), and by at most 0.03."], "outcome": "The top is a saddle that was converged on DFT's forces, with a negative curvature along its mode. DFT relaxations from its two sides gave the structures before and after it. Those could stop at 0.05 eV/Å, so either may be a shelf and no true minimum.", "top_above_the_reactants_eV": {"rev-vdW-DF2": 0.12, "r²SCAN+rVV10": 0.15, "optB88-vdW": 0.1, "RPBE": -0.07, "range": "0.22 eV, 200% of their mean size (0.05 eV without RPBE)"}, "rates": {"about": "By transition-state theory, at kT/h over the highest in free energy of the top and the two sides, with no tunnelling, diffusion or count of equivalent paths. Where two fragments meet, a constant is per site, and is to be multiplied by both coverages. The adsorbate's atoms vibrate harmonically on a rigid slab, with imaginary modes and those under 50 cm⁻¹ raised to that, which understates the entropy of what is loosely bound.", "°C": [200, 300, 400], "forward": {"rev-vdW-DF2_zero_point_change_to_the_top_eV": 0.0, "rev-vdW-DF2_prefactor_over_the_top_at_300_°C_per_s": "8.4e+12", "log10_rate_constant_per_s": {"rev-vdW-DF2": [11.6, 11.9, 12.0], "r²SCAN+rVV10": [11.3, 11.6, 11.8], "optB88-vdW": [11.8, 12.1, 12.2], "RPBE": [13.0, 13.1, 13.1], "range": [1.7, 1.5, 1.3], "range_without_RPBE": [0.5, 0.5, 0.4]}}}, "in_rev-vdW-DF2": {"apart": {"Ti(HCl)(NH)Cl2*": "Ti to 1 N and 4 Ti; Cl to 1 Ti (×3); N to 1 Ti", "Ti(NH)Cl2*": "Ti to 1 N and 4 Ti; Cl to 1 Ti (×2); N to 1 Ti"}, "along_the_path": {"before": {"eV_against_the_top_on_the_structures_mesh": -0.11, "parting_Ti1–Cl2_Å": 2.83, "bonded": "Ti to 1 N and 4 Ti; Cl to 1 Ti (×3); N to 1 Ti"}, "top": {"eV_against_the_top_on_the_structures_mesh": 0.0, "parting_Ti1–Cl2_Å": 3.8, "bonded": "Ti to 1 N and 4 Ti; Cl to 1 Ti (×2); N to 1 Ti"}, "after": {"eV_against_the_top_on_the_structures_mesh": -0.14, "parting_Ti1–Cl2_Å": 4.84, "bonded": "Ti to 1 N and 4 Ti; Cl to 1 Ti (×3); N to 1 Ti"}}, "at_the_top": {"bonds_to_the_slab_Å": {"Ti1–N(s)": [1.97], "Ti1–Ti(s)": [2.77, 3.06, 3.08, 3.35], "Cl4–Ti(s)": [2.69], "Cl5–Ti(s)": [2.72], "N6–Ti(s)": [2.04]}, "own_bonds_Å": {"Cl2–H3": 1.33, "Ti1–Cl4": 2.33, "Ti1–Cl5": 2.38, "Ti1–N6": 1.79, "N6–H7": 1.02}, "bader_charge_e": -0.58, "bader_charges_e": {"Ti1": 1.73, "Cl2": -0.4, "H3": 0.33, "Cl4": -0.68, "Cl5": -0.67, "N6": -1.26, "H7": 0.36}, "work_function_eV": {"clean": 3.17, "with_it": 3.76}, "d_band_centre_of_the_bonded_atoms_when_clean_eV": 0.79, "largest_move_of_a_slab_atom_Å": 0.19, "wavenumbers_cm-1": "41i 60 69 75 100 117 128 139 170 207 247 333 360 379 414 451 514 536 761 2331 3408", "structure_Å": "Ti1 0.00 0.00 2.07; Cl2 -3.33 -1.61 2.93; H3 -2.11 -2.12 2.92; Cl4 -1.02 2.01 2.63; Cl5 -0.05 -2.31 2.66; N6 1.76 0.36 2.07; H7 2.48 0.62 2.74; Ti(s) -0.76 2.08 -0.05; Ti(s) 1.84 0.36 0.02; Ti(s) -2.48 -0.50 -0.13; Ti(s) 0.10 -2.23 -0.06; N(s) -0.31 -0.07 0.12"}}, "notes": ["HCl* has no energy, as it relaxed to Cl* + H*.", "In RPBE the top lies below the reactants or the products, so the barrier is only the rise to the higher of those."], "doubts": ["Some of these results are doubtful; see the notes after them."], "notes_on_the_results": {"doubts": ["No minimum was found for HCl on this face, so the barrier leaves out the products. With HCl as a gas they lie 0.50 eV above the reactants in rev-vdW-DF2, and 0.38 eV above this top, so freeing it takes at least that much more."]}, "run_times": ["a search for a fragment's poses with the learned potential PET-MAD (103 atoms): 782 s on 16 vCPUs (Intel Xeon).", "a search for a step's saddles with the learned potential PET-MAD (103 atoms): 1,296 s on 16 vCPUs (AMD EPYC).", "rev-vdW-DF2 search for a saddle and its ends in our DFT code, with the learned potential PET-MAD choosing the steps (103 atoms): 275 s on 16 vCPUs (AMD EPYC).", "rev-vdW-DF2 relaxation of a slab in our DFT code (96 atoms): 72 s on 16 vCPUs (Intel Xeon).", "rev-vdW-DF2 single point on a slab in our DFT code, with a search for lower electronic states, 3 runs (96 to 103 atoms): 53 to 593 s each on 16 vCPUs (AMD EPYC, Intel Xeon).", "r²SCAN+rVV10 single point on a slab in our DFT code, with a search for lower electronic states, 2 runs (96 to 103 atoms): 141 to 165 s each on 16 vCPUs (AMD EPYC).", "optB88-vdW single point on a slab in our DFT code, with a search for lower electronic states, 2 runs (96 to 103 atoms): 53 to 95 s each on 16 vCPUs (AMD EPYC).", "RPBE single point on a slab in our DFT code, with a search for lower electronic states, 2 runs (96 to 103 atoms): 125 to 138 s each on 16 vCPUs (Intel Xeon).", "searches for saddles and their ends with a learned potential, and not DFT (103 atoms): 17 s on one shared H100.", "rev-vdW-DF2 force constants of an adsorbate by finite differences in our DFT code, 2 runs (103 atoms): 272 to 383 s each on 16 vCPUs (AMD EPYC)."]}